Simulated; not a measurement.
{"formula": "RbPbPS4", "space_group": "Pnma", "property": "orbital make-up of the electronic states", "method": {"name": "r²SCAN+rVV10, with Löwdin's projections of the states", "program": "our DFT code", "known_error": "In our tests on 61 crystals, our DFT code and VASP agreed within 0.05 eV on a centre and 1 point on a share nine times in ten, but another choice of orbitals often changes a share by 10 to 60% of itself, and typically moves a centre by 0.1 eV, or by 0.3 for an early metal's d and 0.7 for a metal's p."}, "notes": ["Our DFT code projects the states on free atoms' orbitals, made orthogonal by Löwdin's method, and our own script averages over energy, so counts and shares are approximate.", "A shell's centre is the mean energy of the middle 80% of its filled states, over all its element's atoms, and its marks are the means around their 10% and 90% points. Its count includes its share of the bonds, so a formally empty shell has one too.", "Energies are from the valence-band top, and states are counted down to −17 eV. A shell may have gaps between its marks, so its centre is a mean and needn't be a level. Weight in a distant band can pull a mark far out, and the centre too.", "The shares of the highest filled and the lowest empty state are means over any states that are degenerate with them. Those within 0.3 eV can differ, since a flatter band nearby can outweigh that state.", "The rest of the states lies in shells that aren't named, such as most elements' outer s, or in no orbital, as between the atoms. Most metals' empty p shells aren't projected on, so their neighbours' counts and shares take in part of that weight.", "These states are calculated without spin–orbit coupling, which would split Pb 6p and Rb 4p.", "The remaining notes are on the crystal's structure and ground state.", "A measured crystal that otherwise matches it is reported with a distortion to a lower symmetry, which the calculated one lacks.", "The gap in r²SCAN+rVV10 is typically 20 to 30% too narrow, by our tests.", "With spin–orbit coupling a gap in r²SCAN+rVV10 is usually too narrow, so it needn't be nearer the real one than the gap without."], "structure": {"cell": {"a": 17.125, "b": 6.675, "c": 6.47}, "sites": [["Rb", "4c", 0.2092, 0.25, 0.0036], ["Pb", "4c", 0.4799, 0.25, 0.7859], ["P", "4c", 0.4038, 0.25, 0.2797], ["S", "4c", 0.0211, 0.25, 0.1503], ["S", "4c", 0.3358, 0.25, 0.5377], ["S", "8d", 0.1195, 0.5037, 0.6021]], "relaxed_in": "r²SCAN+rVV10", "starting_structure": "a calculated one from the Materials Project"}, "values": {"filled_shells": {"Rb 4p": {"electrons_per_atom": 6.0, "centre_eV": -10.07, "lower_mark_eV": -10.1, "upper_mark_eV": -10.0}, "Pb 6s": {"electrons_per_atom": 2.0, "centre_eV": -6.4, "lower_mark_eV": -8.4, "upper_mark_eV": -0.8}, "Pb 6p": {"electrons_per_atom": 1.4, "centre_eV": null, "lower_mark_eV": null, "upper_mark_eV": -1.2}, "P 3p": {"electrons_per_atom": 2.8, "centre_eV": null, "lower_mark_eV": null, "upper_mark_eV": -4.2}, "S 3p": {"electrons_per_atom": 4.7, "centre_eV": -1.98, "lower_mark_eV": -5.7, "upper_mark_eV": -0.3}}, "shares_within_0.3_eV_of_the_valence_band_top_percent": {"S 3p": 90, "Pb 6s": 6, "Pb 6p": 1, "the rest": 2}, "shares_within_0.3_eV_of_the_conduction_band_bottom_percent": {"Pb 6p": 36, "S 3p": 28, "P 3p": 5, "the rest": 30}, "shares_of_the_highest_filled_state_percent": {"S 3p": 98, "the rest": 1}, "shares_of_the_lowest_empty_state_percent": {"Pb 6p": 40, "S 3p": 28, "P 3p": 3, "the rest": 30}}, "ground_state": {"method": "r²SCAN+rVV10", "program": "our DFT code", "energy_above_hull_meV_per_atom": 0, "magnetic_order": "none"}, "notes_on_the_results": {"notes": ["Part of Pb 6p lies far down, among the s bands, which pull its lower mark down to −12.1 eV, and can pull its centre too, which comes out at −3.47 eV, so neither is given as a value.", "Part of P 3p lies far down, among the s bands, which pull its lower mark down to −12.6 eV, and can pull its centre too, which comes out at −7.49 eV, so neither is given as a value.", "The highest energy at which Rb 4p holds most of the states is −9.96 eV, and the next band begins 1.25 eV above that."]}, "run_times": {"this_property": ["Our DFT code, r²SCAN+rVV10 single point with density of states (28 atoms, 48 k-points, 324-point k-mesh for the density of states): 65 s on 16 vCPUs (AMD EPYC)."]}}